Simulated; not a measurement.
{"formula": "C", "space_group": "P6_3/mmc", "property": "relaxed structure and ground state", "method": {"name": "r²SCAN+rVV10", "program": "dft", "in_general": "The crystal is relaxed with density functional theory in a plane-wave PAW code, using r²SCAN+rVV10, with spin. That is r²SCAN, a meta-GGA functional, with the nonlocal rVV10 term for dispersion forces. DFT starts from a learned potential's guess (PET-MAD or PET-OMat) where that lies near the starting structure, and from the starting structure too where the guess goes far. A few collinear magnetic orders are tried wherever a moment survives, and the relaxation keeps the starting symmetry unless such an order lowers it. All this is at 0 K, for perfectly ordered crystals, without zero-point energy, spin–orbit coupling or a Hubbard U."}, "values": {"volume_Å3_per_atom": 8.72, "density_g_per_cm3": 2.29, "formation_energy_eV_per_atom": 0.0, "cohesive_energy_eV_per_atom": 7.71, "band_gap_eV": 0.0, "magnetic_order": "none"}, "structure": {"cell": {"a": 2.455, "c": 6.679}, "sites": [["C", "2b", 0, 0, 0.25], ["C", "2c", "1/3", "2/3", 0.25]], "relaxed_in": "r²SCAN+rVV10", "starting_structure": "a measured one from the Crystallography Open Database", "before_relaxation": {"space_group": "P6_3/mmc", "cell": {"a": 2.464, "c": 6.711}, "sites": [["C", "2b", 0, 0, 0.25], ["C", "2c", "1/3", "2/3", 0.25]]}}, "measured": ["Measured at an unlisted temperature: a = 2.464 Å and c = 6.711 Å (Trucano and Chen, Nature, 1975; COD 9011577). The relaxed volume is 1.2% smaller."], "notes_on_the_results": {"notes": ["Relaxed C: space group P6_3/mmc, 4 atoms in the primitive cell, 8.72 Å³ per atom, 2.29 g/cm³", "Neighbours: C1 has 3 C at 1.42 Å. C2 has 3 C at 1.42 Å.", "The strongest bonds, judged by their lengths, form layers, and the shortest contact between those is C–C at 3.34 Å.", "DFT ends in this structure both from the starting structure and from a learned potential's guess.", "Formation energy: 0.000 eV per atom, from graphite (space group P6_3/mmc).", "Magnetism: no moments survive from a start with parallel spins.", "Band gap (r²SCAN+rVV10): none, as the valence and conduction bands overlap, by at least 0.03 eV. The density of states at the Fermi level, averaged over about 0.1 eV, is under 0.02 per eV per atom."]}, "run_times": {"this_calculation": ["r²SCAN+rVV10 single point, 2 runs (4 atoms, spin-polarised): 9 s (324 k-points) and 10 s (243 k-points) on 4 vCPUs (Intel Xeon).", "r²SCAN+rVV10 relaxation, 3 runs (4 atoms): from 5 s (484 k-points, 4 steps) to 42 s (1,125 k-points, 9 steps) on 4 vCPUs (Intel Xeon), summing to 68 s.", "r²SCAN+rVV10 relaxation (4 atoms, 7,290 k-points, 4 steps): 7 s on 16 vCPUs (Intel Xeon).", "r²SCAN+rVV10 single point with band energies, 3 runs (4 atoms, 1,536 k-points): from 2 s (bands at 27 k-points) to 5 s (bands at 20 k-points) on 4 vCPUs (Intel Xeon), summing to 10 s.", "r²SCAN+rVV10 single point with band energies (4 atoms, 1,536 k-points, bands at 1,314 k-points): 3 s on 16 vCPUs (Intel Xeon).", "Together these used 9.1 vCPU-minutes."]}}